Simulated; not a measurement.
{"formula": "W2CoB2", "space_group": "Immm", "property": "surface energy and work function", "of": {"face": "(0 0 1)", "terminations": ["CoB2, with W at 1.42 Å beneath it as cut", "W, with W at 0.69 Å beneath it as cut"]}, "method": {"name": "r²SCAN on a slab", "program": "dft", "known_error": "In our r²SCAN tests, work functions were 0.2 eV too low on average and up to 0.7 (37 faces of 16 crystals), and five elements' mean surface energies within 21% of measurement; compounds' are untested."}, "notes": ["The slab has no spin, so any moment that Co would take up at the face is left out.", "The surface stress is rough: in our test on one face of a metal, it went from 0.8 to 1.9 N/m with the mesh and the thickness.", "The cut breaks 41.7 W–B (2.33 to 2.50 Å), 27.8 W–Co (2.64 to 2.68 Å) and 7.0 W–W (2.84 Å) bonds per nm², for the two new faces together.", "The slab's two sides differ, so its energy and stress are their means, and any pair of numbers is in the order of the terminations.", "The slab is bare and stoichiometric. A learned potential (PET-OMat) chose its cut and starting positions, from which r²SCAN relaxed it, with its middle held. A reconstruction may have been missed, and no other thickness was tried.", "The values leave out spin–orbit coupling."], "values": {"mean_surface_energy_J_per_m2": 3.87, "work_function_eV": [5.2, 4.79], "mean_tensile_surface_stress_averaged_over_directions_N_per_m": 4.0, "outer_atoms_move_out_from_slab_middle_A": [{"B": -0.14, "Co": -0.05}, {"W": -0.13}]}, "structure": {"cell": {"a": 3.167, "b": 4.54, "c": 7.067}, "sites": [["W", "4i", 0, 0, 0.2988], ["Co", "2b", 0, 0.5, 0.5], ["B", "4g", 0, 0.2931, 0]], "relaxed_in": "r²SCAN", "starting_structure": "a measured one from the Crystallography Open Database", "slab": {"atoms": 20, "thickness_A": 14.1, "surface_cell": {"a": 3.17, "b": 4.54, "gamma": 90.0}}}, "ground_state": {"method": "r²SCAN", "program": "dft", "energy_above_hull_meV_per_atom": 0, "magnetic_order": "none"}, "notes_on_the_results": {"notes": ["Another cut of this face gives 3.79 J/m²."]}, "run_times": {"this_property": ["The learned potential PET-OMat, first guess at the structure, which DFT may not use (5 atoms): 7 s on 4 vCPUs (Intel Xeon).", "The learned potential PET-OMat, screening and relaxations of candidate slabs, 3 runs (at most 112 atoms): from 38 s (1 face) to 2.0 min (12 faces) on 16 vCPUs (AMD EPYC), summing to 3.3 min.", "r²SCAN relaxation in a fixed cell, 5 runs (cell with vacuum): from 22 s (20 atoms, 96 k-points, 5 steps) to 54 s (20 atoms, 144 k-points, 6 steps) on 16 vCPUs (AMD EPYC), summing to 3.4 min.", "r²SCAN single point, 8 runs: from 20 s (5 atoms, 5,508 k-points) to 56 s (40 atoms, 117 k-points, cell with vacuum) on 16 vCPUs (AMD EPYC), summing to 5.3 min.", "r²SCAN single point, 2 runs (5 atoms): 41 s (4,030 k-points) and 41 s (4,104 k-points) on 4 vCPUs (AMD EPYC).", "Together these used 3.3 vCPU-hours.", "These runs were for 5 cuts of its faces together."]}}